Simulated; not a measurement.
{"formula": "BaV6O11", "space_group": "P6_3/mmc", "property": "cell", "units": {"volume": "Å³ per atom", "a": "Å", "c": "Å"}, "notes": ["A calculated cell leaves out zero-point and thermal expansion, unless its method names them.", "The starting structure is a calculated one from the Materials Project, with 36 atoms in the primitive cell.", "The ground states with a U are in r²SCAN+U (U = 1 eV on V) and PBE+U (U = 2.4 eV on V).", "Each ground state has the lowest of a few collinear magnetic orders, which needn't be the real crystal's.", "A method without structure_from relaxed the crystal itself. Its time sums all of its runs on this crystal, with any search of magnetic orders. A method with structure_from starts from that ground state, whose runs its time leaves out, and so does one with relaxed_again_from, which then relaxes the crystal by its own method. Runs on elements and free atoms, which many crystals share, are mostly left out too. Machines differ, so like runs' times can differ severalfold. K-points are counted before symmetry."], "notes_on_several_methods": [{"methods": ["LDA", "AM05", "BLYP", "PBE", "PBEsol", "revPBE", "RPBE", "BEEF-vdW", "optB86b-vdW", "optB88-vdW", "PBE+D3", "rev-vdW-DF2", "revPBE+D3", "rVV10", "vdW-DF-cx", "vdW-DF2", "vdW-DF3-opt2", "LAK", "r²SCAN", "r²SCAN+D3", "r²SCAN+D4", "r²SCAN+rVV10", "SCAN"], "note": "The ground state's runs didn't search the filling of the open d or f shell, so a state of lower energy, perhaps with a gap, may have been missed."}], "calculated": {"the local density approximation": [{"method": "LDA", "program": "our DFT code", "values": {"volume": 9.99, "a": 5.637, "c": 13.065}, "magnetic_order": "ferromagnetic", "vCPU_hours": 8.3, "longest_run": "Our DFT code, LDA relaxation (72 atoms, 60 k-points, spin-polarised, 9 steps): 9.2 min on 16 vCPUs (Intel Xeon)"}], "GGAs": [{"method": "AM05", "program": "VASP 6.6.1", "values": {"volume": 10.29}, "magnetic_order": "antiferromagnetic, undecided"}, {"method": "BLYP", "program": "our DFT code", "values": {"volume": 11.26, "a": 5.892, "c": 13.49}, "magnetic_order": "ferromagnetic", "vCPU_hours": 4.4, "longest_run": "Our DFT code, BLYP relaxation (36 atoms, 147 k-points, spin-polarised, 8 steps): 3.0 min on 16 vCPUs (Intel Xeon)"}, {"method": "PBE", "program": "our DFT code", "values": {"volume": 10.89, "a": 5.831, "c": 13.313}, "magnetic_order": "ferromagnetic", "vCPU_hours": 2.9, "longest_run": "Our DFT code, PBE relaxation (36 atoms, 147 k-points, spin-polarised, 8 steps): 1.8 min on 16 vCPUs (AMD EPYC)"}, {"method": "PBEsol", "program": "our DFT code", "values": {"volume": 10.25}, "magnetic_order": "antiferromagnetic, undecided", "vCPU_hours": 27, "longest_run": "Our DFT code, PBEsol single point (36 atoms, 75 k-points, spin-polarised, light settings): 13 min on 4 vCPUs (Intel Xeon)"}, {"method": "revPBE", "program": "our DFT code", "values": {"volume": 11.11, "a": 5.865, "c": 13.43}, "magnetic_order": "ferromagnetic", "vCPU_hours": 5.9, "longest_run": "Our DFT code, revPBE relaxation (36 atoms, 147 k-points, spin-polarised, 10 steps): 6.7 min on 16 vCPUs (Intel Xeon)"}, {"method": "RPBE", "program": "our DFT code", "values": {"volume": 11.2, "a": 5.877, "c": 13.477}, "magnetic_order": "ferromagnetic", "vCPU_hours": 4.1, "longest_run": "Our DFT code, RPBE relaxation (36 atoms, 147 k-points, spin-polarised, 9 steps): 2.1 min on 16 vCPUs (AMD EPYC)"}], "GGAs with dispersion forces": [{"method": "BEEF-vdW", "program": "VASP 6.6.1", "values": {"volume": 11.06, "a": 5.86, "c": 13.382}, "magnetic_order": "ferromagnetic"}, {"method": "optB86b-vdW", "program": "VASP 6.6.1", "values": {"volume": 10.44}, "magnetic_order": "ferrimagnetic"}, {"method": "optB88-vdW", "program": "VASP 6.6.1", "values": {"volume": 10.8, "a": 5.823, "c": 13.244}, "magnetic_order": "ferromagnetic"}, {"method": "PBE+D3", "program": "our DFT code", "values": {"volume": 10.45}, "magnetic_order": "antiferromagnetic", "vCPU_hours": 15, "longest_run": "Our DFT code, PBE+D3 relaxation (36 atoms, 147 k-points, spin-polarised, 22 steps): 9.2 min on 16 vCPUs (Intel Xeon)"}, {"method": "rev-vdW-DF2", "program": "VASP 6.6.1", "values": {"volume": 10.46}, "magnetic_order": "ferrimagnetic"}, {"method": "revPBE+D3", "program": "our DFT code", "values": {"volume": 10.66, "a": 5.798, "c": 13.181}, "magnetic_order": "ferromagnetic", "vCPU_hours": 16, "longest_run": "Our DFT code, revPBE+D3 relaxation (36 atoms, 147 k-points, spin-polarised, 21 steps): 34 min on 16 vCPUs (Intel Xeon)"}, {"method": "rVV10", "program": "VASP 6.6.1", "values": {"volume": 11.03, "a": 5.865, "c": 13.329}, "magnetic_order": "ferromagnetic"}, {"method": "vdW-DF-cx", "program": "VASP 6.6.1", "values": {"volume": 10.32}, "magnetic_order": "ferrimagnetic"}, {"method": "vdW-DF2", "program": "VASP 6.6.1", "values": {"volume": 11.49, "a": 5.938, "c": 13.552}, "magnetic_order": "ferromagnetic"}, {"method": "vdW-DF3-opt2", "program": "VASP 6.6.1", "values": {"volume": 10.41}, "magnetic_order": "ferrimagnetic"}], "meta-GGAs": [{"method": "LAK", "program": "VASP 6.6.1", "values": {"volume": 11.07, "a": 5.86, "c": 13.4}, "magnetic_order": "ferromagnetic"}, {"method": "MS2", "program": "VASP 6.6.1", "values": {"volume": 10.8, "a": 5.815, "c": 13.279}, "magnetic_order": "ferromagnetic"}, {"method": "r²SCAN", "program": "our DFT code", "values": {"volume": 10.71, "a": 5.802, "c": 13.227}, "magnetic_order": "ferromagnetic", "vCPU_hours": 10, "longest_run": "Our DFT code, r²SCAN single point (72 atoms, 50 k-points, spin-polarised, light settings): 13 min on 16 vCPUs (Intel Xeon)"}, {"method": "r²SCAN", "program": "VASP 6.6.1", "values": {"volume": 10.71, "a": 5.803, "c": 13.226}, "magnetic_order": "ferromagnetic"}, {"method": "r²SCAN+D3", "program": "our DFT code", "values": {"volume": 10.61, "a": 5.787, "c": 13.172}, "magnetic_order": "ferromagnetic", "vCPU_hours": 4.6, "longest_run": "Our DFT code, r²SCAN+D3 relaxation (36 atoms, 147 k-points, spin-polarised, 7 steps): 2.8 min on 16 vCPUs (Intel Xeon)"}, {"method": "r²SCAN+D4", "program": "our DFT code", "values": {"volume": 10.64, "a": 5.79, "c": 13.188}, "magnetic_order": "ferromagnetic", "vCPU_hours": 7.5, "longest_run": "Our DFT code, r²SCAN+D4 single point (72 atoms, 50 k-points, spin-polarised, light settings): 14 min on 16 vCPUs (Intel Xeon)"}, {"method": "r²SCAN+rVV10", "program": "our DFT code", "values": {"volume": 10.62, "a": 5.79, "c": 13.174}, "magnetic_order": "ferromagnetic", "vCPU_hours": 4.9, "longest_run": "Our DFT code, r²SCAN+rVV10 single point (72 atoms, 50 k-points, spin-polarised, light settings): 2.7 min on 16 vCPUs (Intel Xeon)"}, {"method": "SCAN", "program": "VASP 6.6.1", "values": {"volume": 10.69, "a": 5.795, "c": 13.227}, "magnetic_order": "ferromagnetic"}], "functionals with a Hubbard U": [{"method": "PBE+U", "program": "our DFT code", "values": {"volume": 11.24}, "magnetic_order": "ferromagnetic", "vCPU_hours": 22, "longest_run": "Our DFT code, PBE+U search for the lowest filling of the orbitals (36 atoms, 9 k-points, spin-polarised, light settings): 18 min on 4 vCPUs (Intel Xeon)", "notes_on_the_results": {"notes": ["Its relaxed structure has space group C2/c, to within 0.1 Å."]}}, {"method": "r²SCAN+U", "program": "our DFT code", "values": {"volume": 10.9}, "magnetic_order": "ferromagnetic", "vCPU_hours": 11, "H100_GPU_hours": 0.0027, "longest_run": "Our DFT code, r²SCAN+U search for the lowest filling of the orbitals (36 atoms, 18 k-points, spin-polarised, light settings): 11 min on 16 vCPUs (AMD EPYC)", "notes_on_the_results": {"notes": ["Its relaxed structure has space group Cmcm."]}}, {"method": "r²SCAN+U, at 300 K with vibrations", "program": "Our DFT code; the learned potential PET-OMat", "structure_from": "r²SCAN+U", "calculation": "quasi-harmonic phonons", "magnetic_order_of_its_ground_state": "ferromagnetic", "notes": ["Learned potentials only chose its wavevectors and screened its stability."], "values": {"volume": 11.01}, "details": {"volume": "and 10.90 without them"}, "vCPU_hours": 114, "longest_run": "Our DFT code, r²SCAN+U single point (72 atoms, 72 k-points, spin-polarised): 46 min on 16 vCPUs (Intel Xeon)", "notes_on_the_results": {"notes": ["Its relaxed structure has space group Cmcm."]}}], "hybrid functionals": [{"method": "B3LYP", "program": "our DFT code", "values": {"volume": 11.16, "a": 5.874, "c": 13.452}, "magnetic_order": "ferromagnetic", "vCPU_hours": 189, "longest_run": "Our DFT code, B3LYP relaxation (36 atoms, 50 k-points, spin-polarised, 10 steps): 3.0 h on 32 vCPUs (Intel Xeon)"}, {"method": "HSE06", "program": "our DFT code", "values": {"volume": 10.86, "a": 5.825, "c": 13.3}, "magnetic_order": "ferromagnetic", "vCPU_hours": 141, "longest_run": "Our DFT code, HSE06 relaxation (36 atoms, 50 k-points, spin-polarised, 9 steps): 1.7 h on 32 vCPUs (AMD EPYC)"}, {"method": "HSE06+D3", "program": "our DFT code", "values": {"volume": 10.6, "a": 5.789, "c": 13.151}, "magnetic_order": "ferromagnetic", "vCPU_hours": 311, "longest_run": "Our DFT code, HSE06+D3 relaxation (36 atoms, 50 k-points, spin-polarised, 17 steps): 6.1 h on 32 vCPUs (AMD EPYC)"}, {"method": "HSEsol", "program": "our DFT code", "values": {"volume": 10.56, "a": 5.776, "c": 13.159}, "magnetic_order": "ferromagnetic", "vCPU_hours": 458, "longest_run": "Our DFT code, HSEsol relaxation, unfinished (36 atoms, 50 k-points, spin-polarised): 10 h on 32 vCPUs (AMD EPYC)"}, {"method": "PBE0", "program": "our DFT code", "values": {"volume": 10.86, "a": 5.826, "c": 13.298}, "magnetic_order": "ferromagnetic", "vCPU_hours": 170, "longest_run": "Our DFT code, PBE0 relaxation (36 atoms, 50 k-points, spin-polarised, 9 steps): 1.8 h on 32 vCPUs (AMD EPYC)"}, {"method": "r²SCAN0", "program": "our DFT code", "values": {"volume": 10.8, "a": 5.822, "c": 13.241}, "magnetic_order": "ferromagnetic", "vCPU_hours": 651, "longest_run": "Our DFT code, r²SCAN0 relaxation, unfinished (36 atoms, 50 k-points, spin-polarised): 10 h on 32 vCPUs (Intel Xeon)"}, {"method": "r²SCANh", "program": "our DFT code", "values": {"volume": 10.8, "a": 5.814, "c": 13.283}, "magnetic_order": "ferromagnetic", "vCPU_hours": 342, "longest_run": "Our DFT code, r²SCANh relaxation (36 atoms, 50 k-points, spin-polarised, 11 steps): 6.3 h on 32 vCPUs (AMD EPYC)"}]}, "without_a_value": [{"methods": ["revTPSS in VASP"], "why": "It gave no result. It was stopped before it finished."}, {"methods": ["OFR2 in VASP"], "why": "Our set-up doesn't run it."}, {"methods": ["AFQMC on the volume"], "why": "Our set-up doesn't run it: As it's set up here, AFQMC walks closed shells at one k-point, so it takes only an insulator without moments, and this crystal isn't one."}], "notes_on_the_results": {"notes_on_several_methods": [{"methods": ["AM05", "PBEsol", "optB86b-vdW", "PBE+D3", "rev-vdW-DF2", "vdW-DF-cx", "vdW-DF3-opt2"], "note": "Its relaxed structure has space group P6_3mc."}]}}